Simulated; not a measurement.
{"title": "On GaF₃(01-12) at its fivefold site, one Ga atom takes 1 acac in exchange for the surface's halide", "sort": "ligand exchange", "process": "A model of a step in thermal atomic layer etching. Materials and reagents are varied systematically, so this pair needn't be a known or workable etch.", "surface": "GaF₃(01-12) at its fivefold site. The reacting atom is one of the top Ga atoms, chosen for its low coordination. It starts with 5 F as neighbours, of which no F is terminal.", "notation": "Each energy is that of its equation's right side less the left, so it's negative where energy is released. What isn't in square brackets is a gas. acac is acetylacetonate.", "series": [{"series": "On fluorides and fluorinated surfaces, a metal atom takes 1 acac in exchange for the surface's halide", "what_changes": "the surface", "here": "GaF₃(01-12) at its fivefold site"}, {"series": "On surfaces of GaF₃, a metal atom takes 1 acac in exchange for the surface's halide", "what_changes": "the face or the site", "here": "GaF₃(01-12) at its fivefold site"}, {"series": "On the fivefold site of the (01-12) face of a trifluoride of corner-sharing octahedra, a metal atom takes 1 acac in exchange for the surface's halide", "what_changes": "the compound", "here": "GaF₃"}, {"series": "On GaF₃(01-12) at its fivefold site, one Ga atom takes 1 of an anionic ligand in exchange for the surface's halide", "what_changes": "the ligand", "here": "acac"}, {"series": "On GaF₃(01-12) at its fivefold site, one Ga atom takes one acac after another", "what_changes": "their number", "here": 1}], "method": {"slab": "The slab was cut from the crystal, at r²SCAN+rVV10's lattice, as a stoichiometric and nonpolar one whose ending the learned potential PET-MAD chose. Both its sides were relaxed in r²SCAN+rVV10 before its lowest atoms were held. For this record DFT relaxed all but the 56 held atoms of the slab's 192 (Ga₄₈F₁₄₄), in a periodic cell of 14.21 by 14.21 Å at 86° (2.01 nm²) that is 30 Å high.", "dft": "Plane-wave PAW DFT in our DFT code, with a cutoff of 570 eV (around which the plane waves fade out), the Γ point alone, Gaussian smearing of 0.02 eV and a dipole correction. Each gas is one molecule in a box, at the same cutoff. Structures were converged on r²SCAN+rVV10's own forces, to 0.03 eV/Å unless a doubt says otherwise, by our optimiser, in which a learned potential only chooses the next point. Each energy is then a single point with a search for lower electronic states, magnetic ones included. The values in HSE06-D3(BJ), rev-vdW-DF2, RPBE and ωB97M-V are such single points on r²SCAN+rVV10's structures, and not those methods' own minima or saddles. RPBE has no dispersion term, so can put a state that dispersion binds, as it does a large adsorbed molecule, far too high.", "search": "Each changed surface was searched with the potential PET-MAD-S 1.6, learned from r²SCAN without spin, with D3(BJ) added, in 144 to 480 relaxations from random starts, short hot dynamics, ligands placed anew and hops of anions. Only forms in which every ligand is whole and bonded to the reacting atom, and no other metal atom has moved by over 1.6 Å, were counted. Those counts include a deeper search, from new starts and with more moves of anions, for the surface without its Ga atom and 3 F. The vacancy was also searched without the limit on moves. More starts were then made from these states' forms and their relatives' (with other ligands, or more or fewer, on this slab or a like one), and most were first relaxed and ranked with a second learned potential. Such a start led DFT to the given form of [the surface without its Ga atom and 3 F, with its other metal atoms free to change sites]. This record's counts and times leave out that ranking, and the starts that weren't kept. Molecules' shapes and spins were searched with the learned potential OrbMol-v2. DFT relaxed the lowest one or few of each, and its own lowest is given. A lower form may exist.", "crystal": "The bulk crystal is GaF₃ in the space group R-3c, relaxed in r²SCAN+rVV10, with a 5×5×5 mesh of k-points."}, "known_errors": ["This sort missed our check against the temperatures at which chlorosilanes and TiCl₄ begin to etch fluoride powders, which tests only an order. Over 17 cases, the energy of an atom's whole removal from one flat face in r²SCAN+rVV10 put 28 of 38 like pairs (74%) in the measured order, where the mark was 75% and chance gives 50%. Those cases rest on seven slabs, and no other ligand or sort of surface was tested.", "A search with twice the effort and another seed led DFT to a form of one of the changed surfaces over 0.1 eV lower in 11 of 46 repeated cases (by up to 1.33 eV). Those repeats were made without any deeper search. On halides, slabs with 1.5 to 2.1 times the atoms changed 12 cases' energies by 0.076 eV on average (2.1% of their mean size), and by at most 0.22. VASP, on the same structures and where it found the same total moments, changed 26 cases' energies by 0.035 eV on average (1.3% of their mean size), and by at most 0.18. A finer k-mesh changed 24 cases' energies by 0.007 eV on average (0.2% of their mean size), and by at most 0.08.", "With two or more ligands on the atom, one search alone can miss a far lower form. ", "Molecules and crystals passed our check of the changes between like cases, against measured or tabulated enthalpies, which include the vibrations that these energies lack. r²SCAN+rVV10's mean errors, with their shares of the enthalpies' mean size, were 0.17 eV (5%) for 19 sublimations of halides, 0.10 eV (9%) for 13 gaseous dimers and adducts, 0.31 eV (33%) for 9 gas reactions that each exchange two to four F for Cl (half of it from InF₃ alone) and 0.33 eV (35%) for 4 reactions that form gaseous acetylacetonates. In the first two groups its values mostly lie above the enthalpies. On r²SCAN+rVV10's structures the four shares were 4, 8, 50 and 52% in HSE06-D3(BJ); 11, 10, 39 and 46% in rev-vdW-DF2; 43, 42, 41 and 53% in RPBE; 4, 5, 35 and 24% in ωB97M-V.", "Energies are electronic ones, extrapolated to no smearing, with no zero-point, thermal or entropy terms and no spin–orbit coupling. They hold for this slab and coverage, and the slab's size wasn't varied for this case.", "These are differences between minima. No barrier was calculated, nor any decomposition of the ligands, and each gas is the one written molecule, though some would condense or form larger ones."], "values": [{"quantity": "energy to take up the last ligand from its acid", "definition": "[the starting surface] + Hacac → [the surface with 1 acac on its Ga atom and 1 F fewer] + HF", "eV": {"r²SCAN+rVV10": -1.24, "HSE06-D3(BJ)": -1.16, "rev-vdW-DF2": -1.01, "RPBE": -0.17, "ωB97M-V": -1.33}, "agreement": "The 4 methods with dispersion agree on the sign, and span 0.32 eV, or 26% of r²SCAN+rVV10's value. RPBE, without dispersion, has the same sign as r²SCAN+rVV10."}, {"quantity": "energy for the atom to leave with its ligands", "definition": "[the surface with 1 acac on its Ga atom and 1 F fewer] → [the surface without its Ga atom and 3 F] + GaF₂(acac)", "eV": {"r²SCAN+rVV10": 4.9, "HSE06-D3(BJ)": 4.32, "rev-vdW-DF2": 3.83, "RPBE": 1.72, "ωB97M-V": 4.76}, "agreement": "The 4 methods with dispersion agree on the sign, and span 1.07 eV, or 22% of r²SCAN+rVV10's value. RPBE, without dispersion, has the same sign as r²SCAN+rVV10."}, {"quantity": "energy for the atom to leave as its plain halide", "definition": "[the starting surface] → [the surface without its Ga atom and 3 F] + GaF₃", "eV": {"r²SCAN+rVV10": 4.76, "HSE06-D3(BJ)": 4.23, "rev-vdW-DF2": 3.73, "RPBE": 2.28, "ωB97M-V": 4.55}, "agreement": "The 4 methods with dispersion agree on the sign, and span 1.03 eV, or 22% of r²SCAN+rVV10's value. RPBE, without dispersion, has the same sign as r²SCAN+rVV10."}, {"quantity": "energy of the whole removal from this site", "definition": "[the starting surface] + Hacac → [the surface without its Ga atom and 3 F] + GaF₂(acac) + HF", "eV": {"r²SCAN+rVV10": 3.66, "HSE06-D3(BJ)": 3.16, "rev-vdW-DF2": 2.82, "RPBE": 1.55, "ωB97M-V": 3.44}, "agreement": "The 4 methods with dispersion agree on the sign, and span 0.84 eV, or 23% of r²SCAN+rVV10's value. RPBE, without dispersion, has the same sign as r²SCAN+rVV10."}, {"quantity": "energy of the vacancy's healing", "definition": "[the surface without its Ga atom and 3 F] → [the surface without its Ga atom and 3 F, with its other metal atoms free to change sites]", "eV": {"r²SCAN+rVV10": -1.06, "HSE06-D3(BJ)": -1.05, "rev-vdW-DF2": -1.06, "RPBE": -1.36, "ωB97M-V": -1.1}, "agreement": "The 4 methods with dispersion agree on the sign, and span 0.05 eV, or 5% of r²SCAN+rVV10's value. RPBE, without dispersion, has the same sign as r²SCAN+rVV10."}, {"quantity": "energy of the whole removal from the bulk crystal", "definition": "[one Ga atom's share of the bulk crystal] + Hacac → GaF₂(acac) + HF", "eV": {"r²SCAN+rVV10": 1.83, "HSE06-D3(BJ)": 1.46, "rev-vdW-DF2": 1.3, "RPBE": 0.41, "ωB97M-V": 1.64}, "agreement": "The 4 methods with dispersion agree on the sign, and span 0.53 eV, or 29% of r²SCAN+rVV10's value. RPBE, without dispersion, has the same sign as r²SCAN+rVV10."}, {"quantity": "energy to take up the last ligand from another reagent", "definition": "[the starting surface] + Sn(acac)₂ → [the surface with 1 acac on its Ga atom and 1 F fewer] + SnF(acac)", "eV": {"r²SCAN+rVV10": -1.46, "HSE06-D3(BJ)": -1.39, "rev-vdW-DF2": -1.27, "RPBE": -0.74, "ωB97M-V": -1.47}, "agreement": "The 4 methods with dispersion agree on the sign, and span 0.20 eV, or 14% of r²SCAN+rVV10's value. RPBE, without dispersion, has the same sign as r²SCAN+rVV10."}, {"quantity": "energy of the whole removal from this site by that reagent", "definition": "[the starting surface] + Sn(acac)₂ → [the surface without its Ga atom and 3 F] + GaF₂(acac) + SnF(acac)", "eV": {"r²SCAN+rVV10": 3.44, "HSE06-D3(BJ)": 2.93, "rev-vdW-DF2": 2.56, "RPBE": 0.98, "ωB97M-V": 3.29}, "agreement": "The 4 methods with dispersion agree on the sign, and span 0.88 eV, or 26% of r²SCAN+rVV10's value. RPBE, without dispersion, has the same sign as r²SCAN+rVV10."}], "notes": ["The energies of leaving and removal are to the vacancy at the atom's own site. Adding the energy of healing gives them once its neighbours have moved."], "states": {"about": "All of these are r²SCAN+rVV10's, unless a key names another method. An atom's number is its place in the cell, and a bonded neighbour is any atom within about 1.3 times the sum of the covalent radii. A slab's gap and edges are those of the whole thin slab at its k-points, surface states and underside included, so they aren't the material's own. Where a molecule has no bound empty level, its LUMO is a state of its box. The dipole is the whole cell's, and is positive where its positive end is on top. Numbers differ from state to state. Positions are those of the reacting atom, its ligands and their bonded neighbours, or of the atoms around a vacancy, with the vacuum along +z.", "each": [{"state": "the starting surface", "formula": "Ga₄₈F₁₄₄", "bonded_neighbours_Å": {"Ga44": "F173 1.83, F96 1.84, F172 1.84, F171 1.85, F175 1.85"}, "bonds_that_tie_it_to_the_surface_Å": {"Ga44": [1.83, 1.84, 1.84, 1.85, 1.85]}, "bader_charges_e": {"Ga44": 2.23}, "gap_eV": {"r²SCAN+rVV10": 4.49, "HSE06-D3(BJ)": 6.03}, "band_edges_from_the_vacuum_eV": {"r²SCAN+rVV10": {"highest_filled": -10.25, "lowest_empty": -5.76}, "HSE06-D3(BJ)": {"highest_filled": -11.43, "lowest_empty": -5.4}}, "dipole_e_Å": 0.0, "positions_Å": "Ga44 1.17 7.77 14.68; F96 -0.48 7.32 15.37; F171 2.97 8.10 14.45; F172 1.01 9.45 15.44; F173 0.60 8.18 12.99; F175 1.55 5.98 14.48"}, {"state": "the surface with 1 acac on its Ga atom and 1 F fewer", "formula": "Ga₄₈C₅H₇O₂F₁₄₃", "other_starts_relaxed_by_dft_lie_higher_by_eV": [0.0, 0.0, 0.18], "bonded_neighbours_Å": {"Ga44": "O198 1.86, F96 1.88, F171 1.90, F174 1.91, F172 1.91, F170 1.94"}, "bonds_that_tie_it_to_the_surface_Å": {"Ga44": [1.88, 1.9, 1.91, 1.91, 1.94]}, "ligands'_bonds_to_metal_atoms_Å": ["acac: O192–Ga46 1.84, O198–Ga44 1.86"], "rise_from_its_starting_place_Å": 0.18, "bader_charges_e": {"Ga44": 2.22, "O192": -1.26, "O198": -1.26, "sum over the ligands": -0.57}, "gap_eV": {"r²SCAN+rVV10": 2.53, "HSE06-D3(BJ)": 3.4}, "band_edges_from_the_vacuum_eV": {"r²SCAN+rVV10": {"highest_filled": -7.19, "lowest_empty": -4.67}, "HSE06-D3(BJ)": {"highest_filled": -7.69, "lowest_empty": -4.29}}, "dipole_e_Å": 1.23, "positions_Å": "Ga44 1.28 7.71 14.86; Ga46 4.71 7.78 15.07; F96 -0.49 7.28 15.32; F170 3.06 8.19 14.27; F171 0.94 9.52 15.34; F172 0.69 8.10 13.09; F174 1.57 5.91 14.33; O192 4.71 8.44 16.79; C193 4.38 8.26 18.02; C194 5.48 8.60 18.98; C195 3.14 7.86 18.50; C196 2.02 7.59 17.71; C197 0.66 7.49 18.28; O198 2.20 7.42 16.46; H199 6.32 7.92 18.80; H200 5.16 8.51 20.02; H201 5.84 9.61 18.78; H202 3.01 7.87 19.58; H203 0.66 7.61 19.36; H204 0.23 6.53 18.01; H205 0.02 8.26 17.83"}, {"state": "Hacac", "formula": "C₅H₈O₂", "bonded_neighbours_Å": {"H1": "O8 1.03"}, "bader_charges_e": {"H1": 0.65, "O8": -1.2}}, {"state": "HF", "formula": "HF", "bonded_neighbours_Å": {"H1": "F2 0.92"}, "bader_charges_e": {"H1": 0.72, "F2": -0.72}}, {"state": "the surface without its Ga atom and 3 F", "formula": "Ga₄₇F₁₄₁", "other_starts_relaxed_by_dft_lie_higher_by_eV": [0.08, 0.1, 0.12, 0.19], "bonded_neighbours_Å": {"F170": "Ga40 1.77", "F172": "Ga44 1.72", "F95": "Ga15 1.73", "Ga47": "F180 1.72, F158 1.84, F173 1.89, F166 1.92, F76 1.93", "Ga44": "F172 1.72, F168 1.85, F169 1.89, F98 1.91, F171 1.92", "Ga45": "F179 1.72, F140 1.83, F127 1.86, F148 1.94, F167 1.97", "Ga31": "F174 1.86, F138 1.87, F141 1.90, F139 1.91, F137 1.92, F140 1.94"}, "gap_eV": {"r²SCAN+rVV10": 4.33, "HSE06-D3(BJ)": 5.87}, "dipole_e_Å": 0.64, "positions_Å": "Ga31 8.52 7.81 14.83; Ga44 1.09 4.17 14.93; Ga45 5.00 7.67 15.12; Ga47 1.45 11.27 14.92; F95 12.64 7.85 16.36; F170 0.66 8.26 12.97; F172 1.39 5.84 15.25"}, {"state": "GaF₂(acac)", "formula": "GaC₅H₇O₂F₂", "bonded_neighbours_Å": {"Ga1": "F3 1.74, F2 1.74, O10 1.88, O4 1.88"}, "bader_charges_e": {"Ga1": 2.07, "F2": -0.73, "F3": -0.73, "O4": -1.23, "O10": -1.23}, "homo_lumo_gap_eV": {"r²SCAN+rVV10": 3.88, "HSE06-D3(BJ)": 4.72}, "positions_Å": "Ga1 8.33 8.06 7.57; F2 7.03 6.92 7.30; F3 9.21 8.60 6.17; O4 9.52 7.37 8.85; C5 9.68 7.90 10.01; C6 10.66 7.19 10.88; C7 9.02 9.04 10.47; C8 8.08 9.79 9.74; C9 7.45 10.99 10.35; O10 7.70 9.53 8.55; H11 10.36 6.15 10.98; H12 10.75 7.65 11.86; H13 11.63 7.19 10.38; H14 9.25 9.38 11.47; H15 7.62 11.85 9.70; H16 7.82 11.20 11.35; H17 6.37 10.84 10.39"}, {"state": "GaF₃", "formula": "GaF₃", "bonded_neighbours_Å": {"Ga1": "F4 1.72, F2 1.72, F3 1.72"}, "bader_charges_e": {"Ga1": 2.07, "F4": -0.69}}, {"state": "the surface without its Ga atom and 3 F, with its other metal atoms free to change sites", "formula": "Ga₄₇F₁₄₁", "other_starts_relaxed_by_dft_lie_higher_by_eV": [0.74, 0.94, 0.95, 1.15, 1.26], "bonded_neighbours_Å": {"F172": "Ga45 1.95, Ga44 1.96", "Ga45": "F95 1.85, F170 1.86, F169 1.90, F172 1.95, F97 1.98, F96 1.99", "F169": "Ga45 1.90, Ga47 1.97", "F170": "Ga45 1.86, Ga40 1.89", "F95": "Ga45 1.85, Ga15 1.92", "Ga15": "F174 1.71, F179 1.89, F99 1.90, F177 1.91, F95 1.92", "Ga31": "F139 1.72, F138 1.84, F137 1.90, F166 1.91, F127 2.01", "Ga16": "F102 1.85, F101 1.87, F100 1.89, F177 1.90, F99 1.91, F98 1.93"}, "gap_eV": {"r²SCAN+rVV10": 4.44, "HSE06-D3(BJ)": 5.98}, "dipole_e_Å": 0.3}, {"state": "Sn(acac)₂", "formula": "SnC₁₀H₁₄O₄", "bonded_neighbours_Å": {"Sn1": "O8 2.15, O22 2.15, O2 2.26, O16 2.26"}, "bader_charges_e": {"Sn1": 1.45, "O22": -1.25}}, {"state": "SnF(acac)", "formula": "SnC₅H₇O₂F", "bonded_neighbours_Å": {"Sn1": "F2 1.96, O9 2.13, O3 2.13"}, "bader_charges_e": {"Sn1": 1.44, "F2": -0.76, "O9": -1.25}}]}, "run_times": ["r²SCAN+rVV10 relaxation in our DFT code, with the learned potential PET-MAD choosing the steps, 16 runs (188 to 205 atoms): 59 to 362 s each on 16 vCPUs (AMD EPYC, AMD EPYC 9755, Intel Xeon).", "r²SCAN+rVV10 single point in our DFT code, with a search for lower electronic states, 16 runs (188 to 205 atoms): 98 to 343 s each on 16 vCPUs (AMD EPYC, AMD EPYC 9755).", "search for low forms with the learned potential PET-MAD and D3(BJ), 5 runs (188 to 205 atoms): 2,524 to 4,671 s each on 16 vCPUs (AMD EPYC, Intel Xeon).", "search for low forms with the learned potential PET-MAD and D3(BJ) (192 atoms): 2,441 s on 32 vCPUs (Intel Xeon).", "rev-vdW-DF2 single point in our DFT code, with a search for lower electronic states, 4 runs (188 to 205 atoms): 71 to 428 s each on 16 vCPUs (AMD EPYC, AMD EPYC 9755, Intel Xeon).", "RPBE single point in our DFT code, with a search for lower electronic states, 4 runs (188 to 205 atoms): 50 to 176 s each on 16 vCPUs (AMD EPYC, AMD EPYC 9755).", "HSE06-D3(BJ) single point in our DFT code, with a search for lower electronic states, 3 runs (188 to 205 atoms): 20 to 30 s each on one H200.", "ωB97M-V single point in our DFT code, with a search for lower electronic states, 2 runs (192 to 205 atoms): 58 to 86 s each on one H200.", "search for a molecule's low forms with the learned potential OrbMol-v2, 6 runs (2 to 29 atoms): 16 to 932 s each on 8 vCPUs (AMD EPYC).", "r²SCAN+rVV10 relaxation of a molecule in our DFT code, with the learned potential OrbMol-v2 choosing the steps, 6 runs (2 to 29 atoms): 12 to 823 s each on 16 vCPUs (AMD EPYC).", "r²SCAN+rVV10 single point of a molecule in our DFT code, with a search for lower electronic states, 4 runs (2 to 16 atoms): 29 to 53 s each on 8 vCPUs (AMD EPYC).", "rev-vdW-DF2 single point of a molecule in our DFT code, with a search for lower electronic states, 4 runs (2 to 16 atoms): 18 to 34 s each on 8 vCPUs (AMD EPYC).", "RPBE single point of a molecule in our DFT code, with a search for lower electronic states, 4 runs (2 to 16 atoms): 9 to 20 s each on 8 vCPUs (AMD EPYC).", "HSE06-D3(BJ) single point of a molecule in our DFT code, with a search for lower electronic states, 4 runs (15 to 29 atoms): 11 to 19 s each on one H200.", "ωB97M-V single point of a molecule in our DFT code, with a search for lower electronic states, 4 runs (15 to 29 atoms): 21 to 29 s each on one H200.", "HSE06-D3(BJ) single point of a molecule in our DFT code, with a search for lower electronic states, 2 runs (2 to 4 atoms): 19 to 23 s each on 8 vCPUs (AMD EPYC).", "ωB97M-V single point of a molecule in our DFT code, with a search for lower electronic states, 2 runs (2 to 4 atoms): 61 to 66 s each on 8 vCPUs (AMD EPYC).", "ωB97M-V single point in our DFT code, with a search for lower electronic states, 2 runs (188 atoms): 59 to 64 s each on one H100.", "r²SCAN+rVV10 single point of a molecule in our DFT code, with a search for lower electronic states, 2 runs (17 to 29 atoms): 33 to 47 s each on 16 vCPUs (AMD EPYC).", "rev-vdW-DF2 single point of a molecule in our DFT code, with a search for lower electronic states, 2 runs (17 to 29 atoms): 31 to 32 s each on 16 vCPUs (AMD EPYC).", "RPBE single point of a molecule in our DFT code, with a search for lower electronic states, 2 runs (17 to 29 atoms): 17 s each on 16 vCPUs (AMD EPYC).", "HSE06-D3(BJ) single point in our DFT code, with a search for lower electronic states (188 atoms): 21 s on one H100.", "r²SCAN+rVV10 single point of the bulk crystal in our DFT code, with a search for lower electronic states (8 atoms): 5 s on 16 vCPUs (AMD EPYC).", "rev-vdW-DF2 single point of the bulk crystal in our DFT code, with a search for lower electronic states (8 atoms): 5 s on 16 vCPUs (AMD EPYC).", "RPBE single point of the bulk crystal in our DFT code, with a search for lower electronic states (8 atoms): 4 s on 16 vCPUs (AMD EPYC).", "HSE06-D3(BJ) single point of the bulk crystal in our DFT code, with a search for lower electronic states (8 atoms): 56 s on 16 vCPUs (AMD EPYC).", "ωB97M-V single point of the bulk crystal in our DFT code, with a search for lower electronic states (8 atoms): 18 s on one H200."]}